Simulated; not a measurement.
{"material": "amorphous SiO₂/largely crystalline HfO₂ with an oxide layer of 75% Ag and 25% C", "family": "dipole layers between amorphous silica and largely crystalline hafnia", "design": {"dopant": "C", "codopant": "Ag", "share": 75}, "added_cations_1e14_per_cm2": {"Ag": 5.44, "C": 1.81}, "method": "Learned potentials made this structure. NEP89 quenched the two films, and PET-MAD relaxed them, and then, with every mass set to 25 u, melted the middle of the stack at 5000 K, held it at 3200 K for 4.5 ps, cooled it to 1400 K in 9 ps and then to 100 K, and relaxed it. r²SCAN at 500 eV (PAW, Γ point, dipole correction) then relaxed it for up to 12 steps, towards 0.12 eV/Å. Atoms tagged 0 stayed where the potentials put them, and those tagged 2 moved as one body. The undoped stacks' and crystalline oxides' values were calculated beforehand in the DFT code, with the same PAW files. A threshold shift is the vacuum step of a blank, which is the same stack with a layer of HfO₂, less this stack's. In trials with C alone, no chain of bonds joined the silica to the hafnia in 12 of 16 cells. The shift of such a cell is that of two separate faces with the oxide between them, and not of a bonded gate stack. About half of the carbon was free CO₂.", "check_against_measurements": "This method missed its check: for six elements, differences between mean shifts were 0.32 V off, where 0.25 was allowed and predicting no change gives 0.44. That supports a large change's direction, and not its size. The other quantities are unchecked. No measured shift was compared for Ag. No measured shift was compared for C.", "limits": "There is no silicon channel, gate metal or fixed charge, and the layer was put at the interface by hand. The potentials have no explicit long-range electrostatics. PET-MAD's energies favour large dipoles more than r²SCAN's do, so it probably exaggerates differences between layers. The slab's free faces can set its gap. The melt's height is fixed by an assumed volume for each oxide, which the added thickness mostly repeats.", "note": "This is one small glass. Its step scatters from glass to glass by 0.6 to 1.2 V, depending on the layer, so only the mean of many is a prediction. A state's shares are as the DFT code divides it among the atoms, and another division would give other shares.", "zero_of_the_shifts": "The blank only adds HfO₂ to HfO₂, which should shift nothing, yet its vacuum step lies 0.26 ± 0.05 V from that of the stack with no layer, for an unknown cause. So the zero of these shifts is unsure by about that much, and those from the blank were mostly more negative than the measured ones.", "threshold_shift_of_all_cells_V": {"mean": -0.906, "standard_error": 0.093, "cells": 125, "mean_from_the_stack_with_no_layer": -0.631}, "r2SCAN": {"vacuum_step_hafnia_less_silica_eV": -1.349, "slab_gap_eV": 2.77, "highest_filled_state_shares": {"Si": 0.02, "O": 0.38, "Hf": 0.0, "C": 0.0, "Ag": 0.59}, "lowest_empty_state_shares": {"Si": 0.03, "O": 0.44, "Hf": 0.14, "C": 0.0, "Ag": 0.39}, "threshold_shift_V": 0.108, "largest_force_left_eV_per_angstrom": 0.054, "dopants": {"Ag": {"effective_coordination_number": 2.34, "oxygen_bond_angstrom": 2.233, "share_of_its_oxygens_on_Si": 0.75, "share_of_its_oxygens_on_Hf": 0.42}, "C": {"effective_coordination_number": 2.0, "oxygen_bond_angstrom": 1.161, "share_of_its_oxygens_on_Si": 0.0, "share_of_its_oxygens_on_Hf": 0.0}}, "Si_O_Si_bridges": 44, "oxygens_on_one_Si": 8, "O_O_bonds": 0}, "structure_from_the_learned_potentials": {"cell_angstrom": [10.5, 10.5, 29.0], "elements": "Si Si O O O O Si Si O Si Si Si O O Si O O O O O Si Si Si O Si Si O O Si Si O Si O O O O O Si Si O O O O O O O O O O O Si O Si O O O Si O O O Si O O O O O O O O Si Si O O O O O Hf Hf Hf O O O Hf O O O O O Hf O Hf O Hf O O O O Hf O O Hf O Hf Hf Hf O O Hf Hf O Hf O O O O O Hf O O O O O Hf Hf Hf O Hf O Hf O O O O O O Hf O O O O O Hf O Hf C O C Ag O O O Ag O Ag O Ag Ag O Ag", "tags": "111011101000100000101010100111110001000011100110010010100101111001100101112111111212122221212121122212221112112222121112212121122211112222221121111111111111111", "positions_angstrom": [[2.206, 10.382, 12.516], [8.263, 0.933, 9.26], [2.051, 5.734, 9.644], [2.651, 1.291, 7.258], [3.067, 9.377, 13.525], [8.519, 0.292, 12.798], [4.182, 8.237, 13.981], [8.625, 1.405, 6.148], [7.834, 8.575, 13.857], [2.862, 2.906, 7.188], [1.826, 6.92, 8.541], [10.411, 3.842, 6.098], [5.06, 7.658, 12.67], [6.499, 3.457, 7.421], [7.624, 4.631, 7.466], [4.256, 3.054, 6.267], [7.015, 5.874, 6.642], [8.949, 10.359, 5.726], [7.497, 8.408, 16.443], [7.37, 8.236, 5.6], [9.799, 0.452, 11.834], [3.783, 0.12, 7.295], [2.345, 4.158, 9.896], [3.461, 9.398, 6.264], [8.137, 10.166, 14.235], [7.291, 8.768, 8.806], [8.755, 1.414, 7.791], [0.927, 2.459, 15.606], [0.079, 3.465, 11.49], [7.86, 3.961, 10.374], [10.136, 2.007, 11.914], [5.557, 8.6, 11.268], [2.096, 7.242, 5.395], [6.136, 8.044, 7.916], [7.091, 1.838, 5.662], [3.762, 3.492, 13.752], [9.135, 4.276, 7.011], [0.604, 6.722, 5.882], [6.324, 7.329, 6.452], [3.176, 3.6, 8.647], [2.481, 1.465, 12.786], [0.573, 10.141, 12.472], [7.866, 2.352, 9.953], [7.843, 4.937, 9.029], [9.776, 2.42, 5.516], [6.91, 8.175, 10.339], [1.723, 8.3, 9.381], [1.421, 3.504, 6.681], [3.222, 7.095, 7.718], [9.24, 4.342, 11.226], [3.409, 7.758, 6.24], [8.639, 8.682, 7.847], [6.997, 7.803, 15.002], [4.869, 7.239, 5.731], [4.248, 8.096, 10.392], [10.0, 7.893, 5.617], [8.78, 8.806, 6.198], [2.636, 10.119, 11.007], [7.026, 10.352, 9.054], [6.625, 4.004, 11.404], [2.651, 3.096, 12.675], [5.496, 8.624, 14.945], [3.208, 3.718, 11.217], [5.224, 0.85, 7.071], [3.758, 9.966, 8.756], [0.897, 3.441, 10.079], [5.563, 10.083, 11.786], [0.204, 5.249, 5.262], [0.657, 6.54, 7.499], [3.079, 9.078, 9.886], [5.748, 2.313, 6.549], [9.35, 0.194, 10.267], [3.713, 9.776, 19.399], [3.842, 3.401, 19.357], [7.851, 2.565, 23.733], [7.738, 4.468, 18.88], [3.695, 6.64, 16.995], [5.697, 4.482, 19.312], [4.884, 8.109, 19.588], [3.538, 7.101, 14.954], [5.074, 8.296, 17.591], [2.602, 6.07, 23.727], [1.21, 7.668, 19.162], [10.293, 2.568, 23.676], [2.363, 5.238, 17.291], [7.853, 6.064, 23.728], [2.595, 9.569, 23.73], [10.247, 7.821, 21.719], [8.998, 7.817, 23.306], [0.525, 0.012, 17.549], [6.411, 9.565, 22.206], [2.385, 1.298, 18.75], [8.999, 0.814, 23.308], [1.027, 5.795, 20.007], [7.524, 4.312, 21.916], [7.638, 0.253, 17.417], [9.337, 10.153, 15.317], [3.745, 0.816, 23.306], [4.997, 0.815, 21.721], [7.526, 0.813, 21.92], [0.269, 0.801, 19.479], [4.998, 7.814, 21.719], [3.745, 7.818, 23.303], [3.748, 4.317, 23.307], [9.241, 9.465, 17.228], [6.411, 9.563, 20.101], [3.923, 0.058, 16.221], [1.162, 6.07, 22.2], [5.85, 10.038, 16.588], [2.144, 8.183, 17.426], [6.411, 6.064, 22.205], [7.525, 7.816, 21.918], [4.997, 4.316, 21.723], [10.249, 0.816, 21.72], [1.127, 9.496, 20.063], [10.294, 6.069, 23.673], [1.981, 4.28, 18.931], [5.466, 0.882, 18.249], [9.3, 3.348, 15.351], [2.275, 7.821, 21.912], [2.276, 0.82, 21.914], [0.916, 2.718, 20.161], [6.41, 2.562, 22.206], [7.376, 0.726, 19.332], [1.159, 9.57, 22.201], [8.988, 2.041, 19.537], [4.225, 1.344, 19.695], [10.289, 9.57, 23.675], [1.162, 2.569, 22.203], [2.6, 2.569, 23.732], [0.141, 4.0, 18.147], [9.098, 10.078, 19.268], [6.151, 6.311, 20.075], [5.13, 5.33, 17.631], [5.036, 9.565, 23.673], [8.998, 4.314, 23.303], [5.042, 2.565, 23.68], [5.044, 6.069, 23.679], [7.847, 9.566, 23.738], [2.276, 4.318, 21.916], [3.335, 6.89, 19.228], [9.503, 3.924, 19.671], [10.248, 4.315, 21.717], [2.607, 10.151, 17.587], [0.099, 6.832, 14.256], [6.784, 0.391, 14.869], [10.366, 2.904, 15.487], [5.191, 1.869, 14.224], [9.976, 7.734, 18.195], [10.059, 6.672, 15.273], [1.152, 3.843, 12.686], [4.368, 5.464, 12.882], [6.214, 2.443, 20.09], [7.69, 5.339, 16.837], [6.954, 6.218, 14.943], [7.01, 4.987, 13.227], [5.988, 1.687, 11.566], [0.633, 6.99, 13.243], [8.221, 7.137, 19.374]]}, "structure_after_r2SCAN": {"cell_angstrom": [10.5, 10.5, 29.0], "elements": "Si Si O O O O Si Si O Si Si Si O O Si O O O O O Si Si Si O Si Si O O Si Si O Si O O O O O Si Si O O O O O O O O O O O Si O Si O O O Si O O O Si O O O O O O O O Si Si O O O O O Hf Hf Hf O O O Hf O O O O O Hf O Hf O Hf O O O O Hf O O Hf O Hf Hf Hf O O Hf Hf O Hf O O O O O Hf O O O O O Hf Hf Hf O Hf O Hf O O O O O O Hf O O O O O Hf O Hf C O C Ag O O O Ag O Ag O Ag Ag O Ag", "tags": "111011101000100000101010100111110001000011100110010010100101111001100101112111111212122221212121122212221112112222121112212121122211112222221121111111111111111", "positions_angstrom": [[2.075, 10.567, 12.407], [8.234, 0.955, 9.248], [2.109, 5.792, 9.661], [2.651, 1.291, 7.258], [2.977, 9.592, 13.364], [8.376, 0.654, 12.601], [4.087, 8.493, 13.821], [8.625, 1.405, 6.148], [7.649, 8.999, 13.718], [2.862, 2.906, 7.188], [1.826, 6.92, 8.541], [10.411, 3.842, 6.098], [5.032, 7.814, 12.631], [6.499, 3.457, 7.421], [7.624, 4.631, 7.466], [4.256, 3.054, 6.267], [7.015, 5.874, 6.642], [8.949, 10.359, 5.726], [7.307, 8.864, 16.305], [7.37, 8.236, 5.6], [9.742, 0.582, 11.747], [3.783, 0.12, 7.295], [2.336, 4.21, 9.864], [3.461, 9.398, 6.264], [7.91, 10.596, 14.038], [7.291, 8.768, 8.806], [8.755, 1.414, 7.791], [0.798, 3.075, 15.552], [0.032, 3.588, 11.392], [7.793, 3.976, 10.37], [10.247, 2.078, 11.728], [5.481, 8.69, 11.197], [2.096, 7.242, 5.395], [6.136, 8.044, 7.916], [7.091, 1.838, 5.662], [3.531, 3.765, 13.779], [9.135, 4.276, 7.011], [0.604, 6.722, 5.882], [6.324, 7.329, 6.452], [3.176, 3.6, 8.647], [2.368, 1.63, 12.731], [0.453, 10.247, 12.469], [7.83, 2.371, 9.942], [7.843, 4.937, 9.029], [9.776, 2.42, 5.516], [6.846, 8.197, 10.332], [1.662, 8.332, 9.323], [1.421, 3.504, 6.681], [3.222, 7.095, 7.718], [9.15, 4.392, 11.226], [3.409, 7.758, 6.24], [8.639, 8.682, 7.847], [6.842, 8.224, 14.875], [4.869, 7.239, 5.731], [4.119, 8.161, 10.42], [10.0, 7.893, 5.617], [8.78, 8.806, 6.198], [2.45, 10.271, 10.884], [7.026, 10.352, 9.054], [6.537, 4.064, 11.363], [2.529, 3.256, 12.648], [5.315, 8.998, 14.812], [3.155, 3.766, 11.198], [5.224, 0.85, 7.071], [3.758, 9.966, 8.756], [0.84, 3.602, 9.981], [5.46, 10.195, 11.636], [0.204, 5.249, 5.262], [0.657, 6.54, 7.499], [2.973, 9.148, 9.868], [5.748, 2.313, 6.549], [9.346, 0.211, 10.203], [3.326, 10.46, 19.106], [3.431, 4.085, 19.158], [7.424, 3.31, 23.502], [7.316, 5.14, 18.712], [3.344, 7.248, 16.831], [5.269, 5.165, 19.15], [4.526, 8.814, 19.37], [3.37, 7.413, 14.788], [4.8, 8.894, 17.394], [2.174, 6.814, 23.495], [0.907, 8.4, 18.974], [9.866, 3.312, 23.444], [1.987, 5.891, 17.097], [7.426, 6.808, 23.497], [2.167, 10.313, 23.499], [9.819, 8.565, 21.488], [8.57, 8.561, 23.074], [0.156, 0.688, 17.331], [5.983, 10.309, 21.974], [2.018, 2.002, 18.48], [8.571, 1.558, 23.076], [0.658, 6.538, 19.797], [7.097, 5.056, 21.685], [7.245, 0.814, 17.172], [9.077, 10.696, 15.14], [3.318, 1.56, 23.075], [4.57, 1.559, 21.49], [7.099, 1.557, 21.688], [-0.115, 1.508, 19.221], [4.57, 8.558, 21.488], [3.318, 8.562, 23.072], [3.32, 5.061, 23.076], [8.905, 10.086, 17.051], [5.98, 10.323, 19.878], [3.605, 0.596, 15.946], [0.734, 6.814, 21.968], [5.501, 10.576, 16.337], [1.837, 8.873, 17.216], [5.984, 6.808, 21.973], [7.098, 8.561, 21.686], [4.57, 5.06, 21.491], [9.821, 1.56, 21.489], [0.746, 10.235, 19.848], [9.866, 6.813, 23.442], [1.576, 4.984, 18.745], [5.094, 1.574, 17.964], [9.226, 3.944, 14.963], [1.848, 8.565, 21.68], [1.849, 1.564, 21.683], [0.509, 3.438, 19.922], [5.983, 3.306, 21.975], [6.993, 1.425, 19.056], [0.731, 10.314, 21.969], [8.599, 2.744, 19.218], [3.854, 2.025, 19.422], [9.862, 10.314, 23.444], [0.734, 3.313, 21.971], [2.172, 3.313, 23.5], [-0.274, 4.758, 17.93], [8.716, 10.783, 19.058], [5.763, 7.028, 19.85], [4.753, 5.95, 17.447], [4.608, 10.309, 23.442], [8.571, 5.058, 23.072], [4.614, 3.309, 23.448], [4.616, 6.813, 23.448], [7.419, 10.31, 23.507], [1.848, 5.063, 21.685], [2.985, 7.573, 19.043], [9.099, 4.623, 19.448], [9.82, 5.059, 21.486], [2.238, 10.851, 17.308], [0.656, 7.218, 13.516], [6.53, 0.806, 14.605], [10.265, 3.515, 15.264], [5.129, 2.386, 14.111], [9.677, 8.406, 18.01], [10.544, 7.29, 14.498], [1.049, 4.018, 12.607], [4.202, 5.677, 12.863], [5.806, 3.141, 19.848], [7.364, 5.786, 16.652], [6.86, 6.638, 14.752], [6.893, 5.28, 13.086], [5.827, 1.793, 11.474], [1.261, 7.14, 12.526], [7.826, 7.706, 18.974]]}, "run_times": ["melt and quench of 2 cells with the learned potential PET-MAD, 64 runs (159 atoms): 2,135 to 7,452 s each on 4 vCPUs (AMD EPYC, Intel Xeon).", "r²SCAN relaxation, 126 runs (159 atoms): 114 to 886 s each on 16 vCPUs (AMD EPYC, Intel Xeon).", "HSE06 single point, 4 runs (159 atoms): 567 to 666 s each on 16 vCPUs (AMD EPYC, Intel Xeon)."]}